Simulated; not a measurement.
{"formula": "Sc5Sb2As2", "space_group": "Cmce", "property": "Mössbauer parameters", "of": {"nucleus": "121Sb"}, "method": {"name": "r²SCAN", "program": "dft", "known_error": "In our tests its isomer shifts missed 16 measured ones by 0.5 mm/s on average, and its quadrupole couplings missed 83 measured ones of various elements, three of them Sb's, by 10% in the median."}, "notes": ["The parameters are for atoms at rest. Velocities are for the γ ray of 37.13 keV. The coupling is eQVzz, for the ground level's tabulated quadrupole moment Q of −543 mb (Stone, IAEA, INDC(NDS)-0833, 2021).", "The hyperfine field rests on the calculated magnetic order, leaves out its orbital and dipolar parts, and isn't given as a value. At Sb in Pd₂MnSb it was 15% too large (Phys. Rev. C 13, OSTI 7362589).", "The isomer shift is against InSb, from the density at the nucleus by a straight line that is fitted to the measured shifts of 16 sites. In our tests that line put InSb itself at +0.47 mm/s, and not at zero. How well it ranks similar crystals hasn't been tested.", "Spin–orbit coupling is left out, which can move the gradients at and beside Sb. In our tests it moved some heavy elements' by next to nothing, and Bi's in Bi₂Se₃ by over half.", "The gradients are those of the magnetic state, whose order, uneven filling of the orbitals or slight distortion can give a site a gradient or an asymmetry that the structure's symmetry forbids."], "caution": "The crystal's structure or ground state is in some doubt; see the notes after the results.", "values": {"sites": {"Sb": {"isomer_shift_mm_per_s": 1.43, "quadrupole_coupling_mm_per_s": 2.83, "Vzz_1e21_V_per_m2": -6.45, "asymmetry": 0.68, "Vzz_axis": "along a (towards a neighbouring Sc)", "contact_hyperfine_field_T": null}}}, "structure": {"cell": {"a": 14.094, "b": 7.484, "c": 7.484}, "sites": [["Sc", "4a", 0, 0, 0], ["Sc", "16g", 0.1255, 0.154, 0.3425], ["Sb", "8d", 0.2033, 0, 0], ["As", "8f", 0, 0.1486, 0.6454]], "relaxed_in": "r²SCAN", "starting_structure": "a calculated one from the Alexandria database"}, "ground_state": {"method": "r²SCAN", "program": "dft", "energy_above_hull_meV_per_atom": 60, "magnetic_order": "ferromagnetic"}, "notes_on_the_results": {"notes": ["At Sb the calculation gives a contact hyperfine field of −11.4 T, counted as positive along the crystal's net spin moment.", "By Löwdin's projections, Sb's valence shell holds 1.59 s and 4.08 p electrons, of which the p orbital along the axis of Vzz holds 1.38 electrons, and the two across it 1.35 each on average. These counts move charge from anions to cations, so they compare only between sites with like neighbours, and to about 0.03 electron. In our tests an imbalance of under 0.2 electron followed the gradient poorly. In a few test crystals an s electron was worth about −19 mm/s of shift, and a p electron +1.", "The remaining notes are on the crystal's structure and ground state.", "DFT often gives a metal weak moments that the real one lacks, so this one's may not be real."]}, "run_times": {"this_property": ["r²SCAN single point with electric field gradients, 2 runs (18 atoms, spin-polarised): 1.7 min (300 k-points) and 1.9 min (560 k-points) on 16 vCPUs (Intel Xeon).", "r²SCAN single point (18 atoms, 288 k-points, spin-polarised): 97 s on 16 vCPUs (Intel Xeon).", "Together these used 84 vCPU-minutes."]}}